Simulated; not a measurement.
{"formula": "Y5Co2Pd", "space_group": "I4/mcm", "property": "altermagnetism and spin splitting", "method": {"name": "r²SCAN", "program": "dft", "known_error": "Its classing of a given order agreed with a second analysis for all 137 antiferromagnets in our tests, so it is as sure as the calculated order and structure."}, "notes": ["The remaining notes are on the crystal's structure and ground state.", "r²SCAN puts the magnetic metals Cr, Fe and Co too low in energy beside many of their compounds, so one that has been made can seem unstable, most of all where that element is among its competing phases.", "r²SCAN can give a metal moments that are too large, or that the real one lacks, and can choose the wrong order."], "caution": "The crystal's structure or ground state is in some doubt; see the notes after the results.", "values": {"is_altermagnet": false, "largest_spin_moment_within_a_sphere_μB": 1.22, "best_other_order_less_best_altermagnet_meV_per_magnetic_atom": -32}, "structure": {"cell": {"a": 7.211, "c": 14.474}, "sites": [["Y", "4c", 0, 0, 0], ["Y", "16l", 0.1752, 0.6752, 0.1409], ["Co", "8h", 0.392, 0.892, 0], ["Pd", "4a", 0, 0, 0.25]], "relaxed_in": "r²SCAN", "starting_structure": "a calculated one from the Alexandria database"}, "ground_state": {"method": "r²SCAN", "program": "dft", "energy_above_hull_meV_per_atom": 36, "magnetic_order": "antiferromagnetic"}, "notes_on_the_results": {"notes": ["In the calculated order, spins are parallel out to 2.20 Å, and opposed in half of the Co–Co pairs at 4.15 Å and in all at 5.86 Å. The real crystal's pattern can be another.", "It isn't an altermagnet, since a translation takes one spin's atoms to the other's, which makes the two spins' bands the same at every k-point. Of the orders that were searched, the best altermagnet lies 32 meV per Co higher. That compares the best order of each sort on the structure and k-points of the search's rougher runs, and so leaves out what each gains by relaxing.", "The remaining notes are on the crystal's structure and ground state.", "In its magnetic order, a distortion strains the crystal by up to 0.6%, which is averaged out in the structure that is given."]}}